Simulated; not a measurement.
{"formula": "BaMgS2", "space_group": "P2_1/c", "property": "relaxed structure and formation energy", "method": {"name": "r²SCAN+rVV10", "program": "dft"}, "notes": ["A learned potential took the relaxation's first steps, and DFT finished it. No distortion of lower symmetry was looked for, except any that an order of spins or orbitals brings, so the crystal may be unstable against one.", "The hull is built from a list of measured and predicted phases of these elements, in the same method. Most of those were relaxed by a learned potential and then loosely by DFT, which in a few left the potential's cell as it was.", "A label such as S1 counts that element's sites, in the structure's order.", "The formation energy is relative to bcc Ba, hcp Mg and orthorhombic S₈.", "The gap in r²SCAN+rVV10 is typically 20 to 30% too narrow, by our tests."], "structure": {"cell": {"a": 7.522, "b": 7.996, "c": 6.954, "beta": 104.21}, "sites": [["Ba", "4e", 0.1809, 0.0769, 0.3064], ["Mg", "4e", 0.3609, 0.6661, 0.3552], ["S", "4e", 0.1223, 0.7458, 0.529], ["S", "4e", 0.434, 0.119, 0.7594]], "relaxed_in": "r²SCAN+rVV10", "before_relaxation": {"source": "a calculated one from the Alexandria database", "space_group": "P2_1/c", "cell": {"a": 7.627, "b": 8.053, "c": 7.028, "beta": 104.41}, "sites": [["Ba", "4e", 0.1809, 0.0774, 0.3078], ["Mg", "4e", 0.3616, 0.6658, 0.3553], ["S", "4e", 0.1241, 0.7453, 0.5288], ["S", "4e", 0.4349, 0.1198, 0.7604]]}}, "values": {"formation_energy_eV_per_atom": -2.025, "energy_above_hull_meV_per_atom": 49, "cohesive_energy_eV_per_atom": 4.57, "band_gap_eV": 2.65, "gap_is_direct": false, "least_direct_gap_eV": 2.74, "density_g_per_cm3": 3.7, "volume_Å3_per_atom": 25.34, "magnetic_order": "none", "dimensions_of_bonding": 3, "is_polar": false, "nearest_neighbours_Å": {"Mg–S": 2.47, "Ba–S": 3.13}, "neighbours": {"Ba": "7 S at 3.13 to 3.42 Å", "Mg": "5 S at 2.47 to 2.77 Å [distorted MgS₅ trigonal bipyramid]", "S1": "2 Mg at 2.48 and 2.62 Å (94° apart) and 4 Ba at 3.13 to 3.19 Å", "S2": "3 Mg (1 at 2.47, 1 at 2.56 and 1 at 2.77 Å) and 3 Ba (1 at 3.15, 1 at 3.27 and 1 at 3.42 Å)"}, "shortest_distances_of_other_pairs_Å": {"Ba–Mg": 3.54, "Mg–Mg": 3.66}, "lowest_mixture_of_other_formulas": [{"formula": "BaS", "space_group": "Fm-3m", "share_of_atoms": 0.5, "formation_energy_eV_per_atom": -2.448, "structure_is_from": "the Materials Project"}, {"formula": "MgS", "space_group": "Fm-3m", "share_of_atoms": 0.5, "formation_energy_eV_per_atom": -1.699, "structure_is_from": "the Materials Project"}], "energy_above_that_mixture_meV_per_atom": 49}, "notes_on_the_results": {"notes": ["Through its 7 S, Ba shares a face with 1 Mg, edges with 7 Ba and 5 Mg, and corners with 4 Ba and 4 Mg. Through its 5 S, Mg shares a face with 1 Ba, edges with 5 Ba and 3 Mg, and corners with 4 Ba and 2 Mg (Mg–S–Mg 153°).", "Another structure of this formula, one from OQMD in space group Pmmn, lies 31 meV per atom below the crystal. That structure has a formation energy of −2.056 eV per atom and 25.2 Å³ per atom, and is listed with 8 atoms in its primitive cell. On its own mesh of k-points, that structure's gap is 2.6 eV in r²SCAN+rVV10.", "No moments survive from a start with parallel spins.", "The band gap is indirect, from Γ to a point near k = (0.5, 0.3, 0). The least direct gap lies at the zone-boundary point k = (0.5, 0, 0). Here k is in the reciprocal axes of the conventional cell."], "on_the_method": {"known_error": "On compounds with a large volume per atom in our tests, it missed measured formation enthalpies by 0.06 eV per atom and volumes by 1.7% on average. Its competing phases and elements may have used any of our builds. Put on one zero, their energies agreed within 0.13 meV per atom in nine of ten, but about one magnetic run in fifty ended in another state."}}, "run_times": {"relaxation_and_ground_state": ["The learned potential PET-MAD, first guess at the structure, which DFT may not use (16 atoms): 12 s on 4 vCPUs (Intel Xeon).", "r²SCAN+rVV10 single point (16 atoms, 24 k-points, spin-polarised): 15 s on 4 vCPUs (AMD EPYC).", "r²SCAN+rVV10 single point (16 atoms, 120 k-points): 9 s on 16 vCPUs (AMD EPYC).", "r²SCAN+rVV10 relaxation (16 atoms, 24 k-points, 5 steps): 10 s on 16 vCPUs (AMD EPYC).", "r²SCAN+rVV10 single point with band energies, 3 runs (16 atoms, 24 k-points): from 7 s (bands at 48 k-points) to 10 s (bands at 23 k-points) on 16 vCPUs (AMD EPYC), summing to 27 s.", "Together these used 14 vCPU-minutes."]}}